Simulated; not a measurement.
{"formula": "Cs2ScInBr6", "space_group": "R-3", "property": "effective masses", "method": {"name": "r²SCAN+rVV10 without spin–orbit coupling or phonons, as the bare bands' conductivity masses, averaged over each edge's carriers at 300 K", "program": "The DFT code and BoltzTraP2 26.3.1", "known_error": "In our tests against HSE06 with spin–orbit coupling, r²SCAN's mean masses were 8% off for the electrons of 12 semiconductors and 13% off for the holes of nine, which were mostly too light."}, "notes": ["A carrier's mass is the harmonic mean over directions.", "The distance to the next band is the least at one k-point, among the states within 0.1 eV of the edge.", "Spin–orbit coupling on its heavy atoms can change the masses markedly.", "Coordinates of k are in the reciprocal axes of the conventional cell.", "The remaining notes are on the crystal's structure and ground state.", "The gap of a halide in r²SCAN+rVV10 is typically 25 to 35% too narrow, by our tests."], "values": {"electron_mass_mₑ": 3.0, "electron_masses_by_direction_mₑ": {"in the ab plane": 2.7, "along c": 3.8}, "electron_density_of_states_mass_mₑ": 5.1, "effective_density_of_conduction_states_at_300_K_per_cm3": 2.9e+20, "conduction_bottom_at": "zone-boundary point k = (0, 0, 1.5)", "distance_to_the_next_conduction_band_eV": 0.01, "hole_mass_mₑ": 0.79, "hole_masses_by_direction_mₑ": {"in the ab plane": 0.76, "along c": 0.86}, "hole_density_of_states_mass_mₑ": 1.5, "effective_density_of_valence_states_at_300_K_per_cm3": 4.8e+19, "valence_top_at": "zone-boundary point k = (0.5, 0, 0.5)", "distance_to_the_next_valence_band_eV": 1.43}, "structure": {"cell": {"a": 8.244, "c": 18.753}, "sites": [["Cs", "6c", 0, 0, 0.2525], ["Sc", "3a", 0, 0, 0], ["In", "3b", 0, 0, 0.5], ["Br", "18f", 0.0364, 0.4617, 0.7476]], "relaxed_in": "r²SCAN+rVV10", "starting_structure": "a calculated one from the Open Quantum Materials Database"}, "ground_state": {"method": "r²SCAN+rVV10", "program": "dft", "energy_above_hull_meV_per_atom": 34, "magnetic_order": "none"}, "notes_on_the_results": {"notes": ["The conduction band comes within 0.02 eV of its bottom at the zone-boundary point k = (0.5, 0, 0.5) too."]}, "run_times": {"this_property": ["r²SCAN+rVV10 single point with band energies (10 atoms, 3×3×3 k-mesh, bands at 30 k-points): 19 s on 4 vCPUs (Intel Xeon).", "r²SCAN+rVV10 single point with band energies, 4 runs (10 atoms, 3×3×3 k-mesh): from 8 s (bands at 264 k-points) to 20 s (bands at 320 k-points) on 16 vCPUs, summing to 55 s.", "BoltzTraP2, band interpolation and Boltzmann transport (10 atoms, 4 bands, 486 irreducible k-points): 5 s on 4 vCPUs (AMD EPYC).", "Together these used 16 vCPU-minutes."]}}